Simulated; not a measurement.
{"material": "amorphous Al₀.₇Sc₀.₃O₁.₅ on monolayer MoTe₂", "family": "amorphous insulators on monolayer channels", "design": {"channel": "MoTe2", "host": "Al", "guest": "Sc", "share": 0.3, "nitrogen": 0}, "what": "one cell of amorphous Al₀.₇Sc₀.₃O₁.₅", "formula": "Al32Sc14O69", "method": "Quenched from the melt with the learned potential PET-MAD, which also gave the vibrations, and relaxed with its cell in r²SCAN (our DFT code). The gap with vibrations is from one snapshot, so its difference from the gap at rest is noisy. A gap is at Γ. It passes over one filled level for every 20 anions, and up to as many empty ones that are spread over fewer than ten atoms. Our DFT code is version 0.2.0, and VASP is version 6.6.1, in our patched build r10. PET-MAD gives forces in two ways, as the gradient of its energy and by a quicker direct prediction, which needn't agree with it. This cell was quenched with the gradient, and the glasses in the method's own check against measurements with the direct forces. The optical permittivity is from r²SCAN in VASP.", "check_against_measurements": {"summary": "This method failed its check, against 20 barriers for holes by photoemission on MoS₂ and WS₂ of one or more layers. A change of insulator was 1.31 eV off (root mean square), where 0.5 was allowed and predicting no change gives 1.28. The values were 1.0 eV off, and the worst, one each of TiO₂ and ZnO, 2.5 eV. Three changes of channel on silica were 0.95 eV off, against 0.57. Six conduction edges by internal photoemission were from 0.4 eV too low to 1.4 eV too high. These figures are from before hydrogen was tethered to the anions in the melt. The channel's gap, which the barrier for electrons subtracts, is unchecked, as are the density, the permittivity and the bonds.", "properties": {}}, "caveats": ["By our own rule, a cell is partly crystallised if its cations' strongest Bragg peak is over half a perfect crystal's. Glassy ones have 0.15 to 0.4 of it, and some lie between.", "The hybrid's gaps of these glasses can miss those of real films by about 2 eV either way. Silica's is 9.9 eV against a measured 8.9 (Afanas'ev and Stesmans, 2000)."], "quench_ps": 13.8, "partly_crystallised": false, "density_g_cm3": 3.227, "optical_permittivity_zz": 3.143, "gap_ev": {"r2scan": 4.306, "hse06": 5.453, "dielectric_dependent_pbe0": 6.878, "dielectric_dependent_pbe0_with_vibrations": 6.535}, "cations": {"Al": {"anions_around": 4.5, "median_bond_angstrom": 1.803}, "Sc": {"anions_around": 5.786, "median_bond_angstrom": 2.112}}, "largest_force_left_ev_angstrom": 0.055, "structure_from_learned_potential": {"lattice_angstrom": [[11.018, 0.0, 0.0], [0.0, 11.018, 0.0], [0.0, 0.0, 11.018]], "sites_fractional": [["Al", 0.0014, 0.4079, 0.5662], ["O", 0.6922, 0.3971, 0.2572], ["O", 0.2031, 0.8041, 0.5793], ["O", 0.0846, 0.4904, 0.6675], ["O", 0.4103, 0.3763, 0.055], ["O", 0.3149, 0.7231, 0.3412], ["Al", 0.6522, 0.6244, 0.8125], ["Al", 0.8474, 0.3554, 0.2336], ["O", 0.2348, 0.8615, 0.8358], ["Sc", 0.479, 0.4151, 0.8717], ["O", 0.6257, 0.3148, 0.961], ["O", 0.0653, 0.1154, 0.4734], ["Sc", 0.5788, 0.885, 0.2267], ["Sc", 0.1573, 0.9377, 0.6997], ["Sc", 0.7679, 0.9262, 0.4329], ["O", 0.7165, 0.6716, 0.6561], ["O", 0.8617, 0.3459, 0.0725], ["Sc", 0.1633, 0.7878, 0.2319], ["O", 0.4835, 0.9231, 0.7218], ["O", 0.9873, 0.4287, 0.2347], ["Al", 0.0068, 0.4229, 0.0589], ["Al", 0.4256, 0.2531, 0.4818], ["O", 0.8606, 0.2433, 0.3497], ["O", 0.8302, 0.6239, 0.2578], ["Al", 0.2809, 0.4497, 0.1088], ["Al", 0.6506, 0.9093, 0.724], ["O", 0.9096, 0.0003, 0.3323], ["O", 0.9808, 0.8113, 0.1826], ["O", 0.2086, 0.7989, 0.0724], ["O", 0.3912, 0.9181, 0.4766], ["O", 0.7231, 0.8881, 0.1195], ["O", 0.8868, 0.1917, 0.8526], ["O", 0.1501, 0.2081, 0.287], ["O", 0.1611, 0.278, 0.7881], ["Al", 0.4113, 0.5271, 0.6243], ["Al", 0.3938, 0.8901, 0.8512], ["O", 0.6539, 0.0198, 0.3288], ["O", 0.8702, 0.7646, 0.4862], ["O", 0.5209, 0.1453, 0.5705], ["Al", 0.8924, 0.6258, 0.4076], ["Al", 0.9132, 0.6789, 0.1296], ["O", 0.7069, 0.3117, 0.7309], ["Sc", 0.5612, 0.1472, 0.904], ["O", 0.8846, 0.5041, 0.5181], ["O", 0.456, 0.4152, 0.5115], ["O", 0.658, 0.5617, 0.4554], ["Al", 0.2442, 0.7156, 0.9427], ["Al", 0.4672, 0.6547, 0.0245], ["O", 0.4065, 0.7444, 0.9096], ["O", 0.0569, 0.617, 0.3929], ["Al", 0.4277, 0.0131, 0.6016], ["Al", 0.4046, 0.058, 0.0891], ["Al", 0.1003, 0.471, 0.3315], ["Sc", 0.6804, 0.1886, 0.3749], ["O", 0.985, 0.7137, 0.7101], ["Al", 0.7535, 0.8345, 0.9716], ["O", 0.4127, 0.9649, 0.2182], ["O", 0.4876, 0.518, 0.2981], ["Al", 0.8661, 0.032, 0.8102], ["Al", 0.6713, 0.1898, 0.6351], ["Al", 0.2988, 0.2231, 0.7229], ["O", 0.9507, 0.2684, 0.6199], ["Al", 0.1521, 0.1965, 0.1284], ["O", 0.5715, 0.5656, 0.9446], ["O", 0.5168, 0.2734, 0.3401], ["O", 0.6477, 0.8737, 0.5666], ["O", 0.5539, 0.5192, 0.7187], ["O", 0.177, 0.9525, 0.3134], ["O", 0.4343, 0.2381, 0.8106], ["O", 0.1559, 0.6079, 0.8607], ["O", 0.3293, 0.1394, 0.4113], ["O", 0.8387, 0.7023, 0.9893], ["O", 0.4555, 0.9955, 0.9508], ["O", 0.7895, 0.5259, 0.8135], ["O", 0.1534, 0.3533, 0.0731], ["O", 0.8216, 0.9052, 0.7144], ["Al", 0.6192, 0.7155, 0.5216], ["O", 0.2461, 0.4819, 0.2668], ["Sc", 0.9639, 0.6066, 0.8704], ["Sc", 0.6422, 0.6182, 0.2649], ["Sc", 0.1107, 0.65, 0.5802], ["O", 0.8543, 0.9582, 0.9501], ["O", 0.7758, 0.1056, 0.5316], ["Sc", 0.7983, 0.3499, 0.8912], ["Sc", 0.8977, 0.9668, 0.1408], ["O", 0.6752, 0.3218, 0.5077], ["O", 0.1008, 0.3678, 0.4506], ["O", 0.6776, 0.0715, 0.7675], ["O", 0.0198, 0.0502, 0.7424], ["O", 0.3196, 0.5891, 0.0443], ["O", 0.2854, 0.2745, 0.5716], ["O", 0.4657, 0.6856, 0.5641], ["O", 0.2821, 0.5776, 0.5181], ["Al", 0.1867, 0.2242, 0.4459], ["Al", 0.1649, 0.4524, 0.8007], ["O", 0.0262, 0.0934, 0.1428], ["O", 0.0176, 0.5824, 0.0617], ["Sc", 0.5515, 0.3164, 0.1408], ["O", 0.2742, 0.1317, 0.0653], ["Al", 0.327, 0.9951, 0.3481], ["O", 0.2925, 0.0622, 0.6819], ["Al", 0.9165, 0.173, 0.4871], ["Al", 0.3381, 0.7634, 0.4983], ["Al", 0.8506, 0.7648, 0.6465], ["Al", 0.5809, 0.4211, 0.4025], ["O", 0.6545, 0.7947, 0.8507], ["O", 0.3279, 0.4617, 0.7586], ["O", 0.6408, 0.775, 0.3629], ["O", 0.5462, 0.7165, 0.1453], ["Al", 0.3478, 0.5657, 0.3622], ["Sc", 0.7202, 0.467, 0.6254], ["O", 0.0024, 0.4225, 0.8884], ["Al", 0.0163, 0.2118, 0.7618], ["Al", 0.0596, 0.066, 0.3099], ["O", 0.5412, 0.1453, 0.0977]]}, "structure_after_r2scan": {"lattice_angstrom": [[11.08, -0.124, 0.034], [-0.124, 11.096, -0.003], [0.034, -0.003, 10.869]], "sites_fractional": [["Al", 0.9976, 0.4033, 0.5607], ["O", 0.6905, 0.4074, 0.2552], ["O", 0.2116, 0.8003, 0.5877], ["O", 0.0793, 0.4853, 0.6662], ["O", 0.4095, 0.3758, 0.0573], ["O", 0.3167, 0.7263, 0.3445], ["Al", 0.6548, 0.6238, 0.8145], ["Al", 0.8437, 0.3616, 0.2341], ["O", 0.2351, 0.8635, 0.8438], ["Sc", 0.4766, 0.416, 0.8718], ["O", 0.6244, 0.3188, 0.9593], ["O", 0.0673, 0.1189, 0.4717], ["Sc", 0.5737, 0.8806, 0.2279], ["Sc", 0.1568, 0.9339, 0.7058], ["Sc", 0.7642, 0.9249, 0.4338], ["O", 0.7192, 0.6705, 0.658], ["O", 0.8598, 0.3487, 0.072], ["Sc", 0.1605, 0.7845, 0.2394], ["O", 0.4831, 0.9239, 0.7229], ["O", 0.9864, 0.4315, 0.2354], ["Al", 0.0067, 0.4247, 0.0596], ["Al", 0.4259, 0.2526, 0.4837], ["O", 0.8527, 0.2431, 0.3426], ["O", 0.8308, 0.6251, 0.2573], ["Al", 0.2805, 0.4483, 0.1061], ["Al", 0.6497, 0.9099, 0.7263], ["O", 0.9113, 0.0095, 0.3411], ["O", 0.9807, 0.8143, 0.1863], ["O", 0.2103, 0.7846, 0.0788], ["O", 0.3942, 0.9203, 0.4778], ["O", 0.7246, 0.8802, 0.1256], ["O", 0.8868, 0.1917, 0.8482], ["O", 0.1554, 0.2086, 0.2829], ["O", 0.1579, 0.2766, 0.7866], ["Al", 0.4113, 0.5242, 0.6245], ["Al", 0.3938, 0.8915, 0.8545], ["O", 0.654, 0.0159, 0.3267], ["O", 0.867, 0.7656, 0.4839], ["O", 0.5217, 0.1453, 0.5703], ["Al", 0.8944, 0.6276, 0.4077], ["Al", 0.9145, 0.6822, 0.1281], ["O", 0.7067, 0.3116, 0.7306], ["Sc", 0.5602, 0.1513, 0.9022], ["O", 0.8853, 0.5027, 0.5145], ["O", 0.4617, 0.4103, 0.5187], ["O", 0.6589, 0.5611, 0.457], ["Al", 0.2451, 0.7115, 0.9415], ["Al", 0.466, 0.654, 0.0214], ["O", 0.407, 0.7458, 0.9084], ["O", 0.0593, 0.6218, 0.3927], ["Al", 0.4269, 0.015, 0.605], ["Al", 0.405, 0.0619, 0.0907], ["Al", 0.1007, 0.4759, 0.3309], ["Sc", 0.6747, 0.1852, 0.3734], ["O", 0.9856, 0.717, 0.7071], ["Al", 0.7544, 0.8342, 0.9734], ["O", 0.4125, 0.9669, 0.2188], ["O", 0.486, 0.5182, 0.3022], ["Al", 0.8674, 0.0322, 0.8112], ["Al", 0.673, 0.1898, 0.634], ["Al", 0.2958, 0.2219, 0.7247], ["O", 0.9479, 0.2625, 0.612], ["Al", 0.1538, 0.1961, 0.123], ["O", 0.5732, 0.5661, 0.9481], ["O", 0.5172, 0.274, 0.3396], ["O", 0.6479, 0.8694, 0.5688], ["O", 0.5541, 0.519, 0.7209], ["O", 0.1777, 0.9512, 0.3169], ["O", 0.4319, 0.2395, 0.8103], ["O", 0.1558, 0.6112, 0.8491], ["O", 0.3292, 0.1398, 0.4112], ["O", 0.8427, 0.7068, 0.9859], ["O", 0.4578, 0.9973, 0.9531], ["O", 0.7905, 0.5255, 0.8155], ["O", 0.1517, 0.3533, 0.0705], ["O", 0.8212, 0.9066, 0.7146], ["Al", 0.6206, 0.7123, 0.5237], ["O", 0.2442, 0.4899, 0.2622], ["Sc", 0.9641, 0.6067, 0.8679], ["Sc", 0.6418, 0.6176, 0.263], ["Sc", 0.1169, 0.6462, 0.5872], ["O", 0.8518, 0.9618, 0.9542], ["O", 0.7715, 0.1042, 0.529], ["Sc", 0.7994, 0.35, 0.8896], ["Sc", 0.8964, 0.9668, 0.1453], ["O", 0.6774, 0.3215, 0.5054], ["O", 0.1031, 0.3697, 0.4474], ["O", 0.6759, 0.0716, 0.7677], ["O", 0.0209, 0.0477, 0.743], ["O", 0.3197, 0.5819, 0.0312], ["O", 0.2849, 0.2739, 0.5722], ["O", 0.4667, 0.6836, 0.5665], ["O", 0.2836, 0.5718, 0.5178], ["Al", 0.188, 0.2273, 0.4441], ["Al", 0.1615, 0.4505, 0.8], ["O", 0.0302, 0.089, 0.1409], ["O", 0.0159, 0.5845, 0.0603], ["Sc", 0.5526, 0.3217, 0.1395], ["O", 0.2763, 0.1329, 0.061], ["Al", 0.3273, 0.9955, 0.3505], ["O", 0.2919, 0.0614, 0.6844], ["Al", 0.9142, 0.1629, 0.4741], ["Al", 0.3444, 0.7659, 0.5025], ["Al", 0.8513, 0.7673, 0.6464], ["Al", 0.5811, 0.4206, 0.4034], ["O", 0.6543, 0.7945, 0.8526], ["O", 0.3255, 0.4609, 0.7599], ["O", 0.6385, 0.7722, 0.3635], ["O", 0.5392, 0.7143, 0.1477], ["Al", 0.3473, 0.5704, 0.3601], ["Sc", 0.7191, 0.4663, 0.6245], ["O", 0.0043, 0.4252, 0.8884], ["Al", 0.0154, 0.2083, 0.754], ["Al", 0.0662, 0.0653, 0.3092], ["O", 0.5411, 0.1506, 0.0986]]}, "run_times": ["r²SCAN and HSE06 on the channel in our DFT code, 2 runs (3 to 12 atoms): 17 to 235 s each on 16 vCPUs (AMD EPYC, Intel Xeon).", "melt and quench of the film with PET-MAD, 16 runs (172 atoms): 2,615 to 3,579 s each on 4 vCPUs (AMD EPYC).", "relaxation of the sheet on the film with PET-MAD and D3, 16 runs (208 atoms): 387 to 1,013 s each on 4 vCPUs (AMD EPYC, Intel Xeon).", "r²SCAN+rVV10 relaxation of the stack in our DFT code, 16 runs (208 atoms): 104 to 449 s each on 16 vCPUs (AMD EPYC, Intel Xeon).", "melt, quench and vibrations of the glass with PET-MAD, on its energy's gradient, 6 runs (115 atoms): 3,943 to 4,009 s each on 4 vCPUs (AMD EPYC).", "r²SCAN relaxation of the glass in our DFT code, 6 runs (115 atoms): 74 to 357 s each on 16 vCPUs (AMD EPYC, Intel Xeon).", "levels of the glass in our DFT code, once with HSE06 and twice with dielectric-dependent PBE0, 6 runs (115 atoms): 177 to 557 s each on 16 vCPUs (AMD EPYC, Intel Xeon)."]}